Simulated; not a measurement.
{"material": "amorphous SiO₂/largely crystalline HfO₂ with an oxide layer of 50% P and 50% U", "family": "dipole layers between amorphous silica and largely crystalline hafnia", "design": {"dopant": "U", "codopant": "P", "share": 50}, "added_cations_1e14_per_cm2": {"P": 3.63, "U": 3.63}, "method": "Learned potentials made this structure. NEP89 quenched the two films, and PET-MAD relaxed them, and then, with every mass set to 25 u, melted the middle of the stack at 5000 K, held it at 3200 K for 4.5 ps, cooled it to 1400 K in 9 ps and then to 100 K, and relaxed it. r²SCAN at 500 eV (PAW, Γ point, dipole correction) then relaxed it for up to 12 steps, towards 0.12 eV/Å. Atoms tagged 0 stayed where the potentials put them, and those tagged 2 moved as one body. The undoped stacks' and crystalline oxides' values were calculated beforehand in the DFT code, with the same PAW files. A threshold shift is the vacuum step of a blank, which is the same stack with a layer of HfO₂, less this stack's. In trials with P alone, no chain of bonds joined the silica to the hafnia in 3 of 16 cells. The shift of such a cell is that of two separate faces with the oxide between them, and not of a bonded gate stack.", "check_against_measurements": "This method missed its check: for six elements, differences between mean shifts were 0.32 V off, where 0.25 was allowed and predicting no change gives 0.44. That supports a large change's direction, and not its size. The other quantities are unchecked. No measured shift was compared for P. No measured shift was compared for U.", "limits": "There is no silicon channel, gate metal or fixed charge, and the layer was put at the interface by hand. The potentials have no explicit long-range electrostatics. PET-MAD's energies favour large dipoles more than r²SCAN's do, so it probably exaggerates differences between layers. The slab's free faces can set its gap. The melt's height is fixed by an assumed volume for each oxide, which the added thickness mostly repeats.", "note": "This is one small glass. Its step scatters from glass to glass by 0.6 to 1.2 V, depending on the layer, so only the mean of many is a prediction. A state's shares are as the DFT code divides it among the atoms, and another division would give other shares.", "zero_of_the_shifts": "The blank only adds HfO₂ to HfO₂, which should shift nothing, yet its vacuum step lies 0.26 ± 0.05 V from that of the stack with no layer, for an unknown cause. So the zero of these shifts is unsure by about that much, and those from the blank were mostly more negative than the measured ones.", "threshold_shift_of_all_cells_V": {"mean": -0.467, "standard_error": 0.073, "cells": 119, "mean_from_the_stack_with_no_layer": -0.19}, "r2SCAN": {"vacuum_step_hafnia_less_silica_eV": -2.111, "slab_gap_eV": 0.665, "highest_filled_state_shares": {"O": 0.95, "Si": 0.03, "Hf": 0.01, "U": 0.0, "P": 0.0}, "lowest_empty_state_shares": {"O": 0.09, "Si": 0.0, "Hf": 0.0, "U": 0.91, "P": 0.0}, "threshold_shift_V": 1.143, "largest_force_left_eV_per_angstrom": 0.584, "dopants": {"P": {"effective_coordination_number": 3.98, "oxygen_bond_angstrom": 1.538, "share_of_its_oxygens_on_Si": 0.12, "share_of_its_oxygens_on_Hf": 0.56}, "U": {"effective_coordination_number": 4.6, "oxygen_bond_angstrom": 2.024, "share_of_its_oxygens_on_Si": 0.0, "share_of_its_oxygens_on_Hf": 0.68}}, "Si_O_Si_bridges": 45, "oxygens_on_one_Si": 6, "O_O_bonds": 0}, "structure_from_the_learned_potentials": {"cell_angstrom": [10.5, 10.5, 31.0], "elements": "O O O Si O O Si O O Si Si Si O O Si Si O Si O Si O Si Si Si O O Si O Si O O O Si Si O O Si O O Si O O Si O O O O O O O O O O Si O Si Si O O Si O O O O O O O O Si O O O O Hf Hf O O O O O O O O Hf Hf O O Hf O O O Hf O O O O Hf Hf O O O O Hf O Hf O O O Hf O Hf Hf O O O O O Hf Hf Hf O O O Hf Hf O O Hf O Hf O O O Hf O Hf O O O O Hf O Hf O O O U O O O O O P O O O P O O O O U P U O O O U O O O P O O", "tags": "011011110011110001000010000011011101011110111101000011001110011110001010212112212221211212111111112222111222212212111221122122111222221121122211111111111111111111111111111111", "positions_angstrom": [[9.99, 1.163, 5.57], [6.43, 1.331, 10.915], [9.366, 5.504, 15.184], [6.334, 0.602, 7.36], [10.146, 8.416, 9.553], [7.568, 5.424, 12.47], [8.236, 4.067, 11.988], [10.392, 9.049, 12.146], [8.33, 4.993, 8.062], [7.31, 4.896, 9.326], [10.478, 1.762, 9.477], [4.223, 8.669, 9.955], [8.177, 9.754, 10.884], [0.588, 2.797, 10.546], [10.016, 8.405, 7.951], [2.273, 7.023, 7.18], [2.165, 5.665, 6.282], [7.251, 6.719, 11.585], [5.89, 4.426, 8.646], [10.462, 2.546, 6.359], [2.137, 4.033, 8.351], [7.879, 7.685, 6.137], [3.502, 4.699, 12.192], [8.198, 4.75, 6.446], [9.816, 9.944, 7.45], [5.176, 10.099, 6.808], [4.969, 8.501, 7.03], [7.59, 0.715, 6.341], [4.997, 0.638, 11.325], [6.857, 6.251, 10.077], [8.616, 7.689, 7.574], [3.69, 1.239, 10.523], [0.717, 4.043, 11.531], [9.411, 8.704, 10.981], [2.608, 6.528, 8.705], [7.996, 3.9, 10.4], [9.007, 10.452, 6.125], [2.126, 3.63, 19.973], [2.038, 4.039, 12.517], [7.627, 0.542, 10.122], [2.06, 10.385, 11.962], [3.49, 7.952, 6.585], [4.462, 7.484, 12.583], [8.686, 7.36, 11.458], [8.938, 1.454, 9.859], [4.745, 0.555, 12.912], [8.546, 9.016, 5.373], [9.809, 4.106, 12.347], [6.987, 0.029, 8.725], [0.841, 7.789, 7.229], [8.214, 6.169, 5.603], [1.482, 3.083, 5.998], [3.821, 7.586, 11.087], [4.086, 10.2, 14.163], [6.249, 7.796, 6.292], [5.566, 3.624, 7.247], [2.33, 5.166, 9.528], [6.073, 7.454, 12.373], [1.049, 0.578, 9.583], [2.477, 4.132, 6.766], [10.492, 2.224, 7.942], [7.234, 3.033, 12.81], [5.226, 9.634, 10.77], [2.888, 9.457, 9.534], [3.544, 4.82, 10.569], [5.664, 2.043, 7.56], [4.088, 3.887, 6.619], [4.992, 8.235, 8.619], [2.362, 0.211, 10.45], [6.736, 4.058, 6.199], [1.004, 5.28, 10.483], [9.41, 3.754, 6.016], [3.517, 0.364, 23.613], [7.036, 7.327, 21.309], [2.104, 5.621, 24.098], [0.894, 7.534, 20.59], [2.596, 9.244, 21.958], [8.725, 2.122, 25.578], [8.727, 9.118, 25.579], [0.557, 2.583, 15.214], [0.989, 0.371, 23.813], [6.24, 3.872, 23.813], [0.667, 9.122, 25.625], [8.5, 3.86, 21.296], [10.021, 0.37, 25.205], [5.118, 7.289, 21.388], [7.265, 9.06, 17.38], [2.105, 9.121, 24.098], [2.187, 1.92, 21.928], [8.726, 5.622, 25.58], [10.061, 7.657, 17.125], [6.09, 4.901, 18.635], [6.272, 3.478, 17.104], [7.55, 4.044, 19.643], [0.775, 1.989, 18.135], [10.118, 4.828, 20.704], [4.883, 1.947, 16.408], [1.329, 3.451, 16.79], [8.768, 7.365, 23.621], [3.475, 9.119, 25.571], [8.769, 0.366, 23.622], [0.667, 2.122, 25.626], [0.859, 10.009, 13.556], [7.515, 5.538, 21.99], [3.22, 7.452, 21.42], [6.241, 0.373, 23.813], [3.516, 3.868, 23.615], [0.988, 3.871, 23.81], [4.768, 7.371, 25.2], [2.44, 5.599, 21.812], [7.357, 9.122, 24.106], [2.103, 2.122, 24.098], [4.796, 2.164, 21.587], [5.915, 2.121, 25.626], [4.806, 4.596, 20.123], [8.626, 2.268, 14.977], [7.408, 9.184, 21.995], [4.768, 0.37, 25.198], [10.021, 3.87, 25.204], [8.462, 0.375, 21.479], [7.625, 0.163, 19.681], [0.99, 7.37, 23.812], [6.242, 7.372, 23.815], [1.219, 5.444, 19.87], [4.768, 3.871, 25.199], [5.915, 5.621, 25.627], [10.302, 1.354, 13.19], [8.285, 7.521, 17.979], [4.595, 6.028, 17.633], [7.355, 2.122, 24.105], [3.474, 2.119, 25.568], [3.476, 5.622, 25.57], [0.668, 5.62, 25.625], [10.021, 7.37, 25.204], [7.612, 2.109, 22.014], [3.621, 3.723, 21.377], [3.518, 7.367, 23.613], [9.825, 1.935, 20.739], [5.089, 9.855, 20.553], [8.766, 3.869, 23.622], [7.356, 5.622, 24.107], [5.915, 9.123, 25.626], [3.805, 0.501, 21.57], [1.012, 5.248, 17.886], [0.483, 9.727, 19.276], [2.549, 10.496, 14.488], [6.006, 9.833, 18.788], [9.102, 8.035, 19.862], [4.851, 0.124, 15.542], [9.483, 3.714, 17.136], [3.792, 6.054, 13.034], [4.827, 3.777, 12.624], [5.985, 3.52, 13.637], [5.572, 2.411, 14.553], [7.511, 5.861, 17.216], [3.004, 6.859, 19.381], [9.986, 1.596, 14.677], [2.602, 7.432, 16.957], [4.179, 8.609, 13.692], [10.169, 0.199, 15.267], [1.711, 5.067, 15.378], [8.104, 4.21, 15.963], [10.46, 8.728, 20.297], [0.778, 6.636, 15.919], [3.181, 2.811, 16.708], [4.459, 8.492, 18.173], [6.409, 4.687, 14.532], [1.115, 1.464, 19.974], [10.142, 9.602, 21.534], [6.816, 6.976, 19.363], [2.869, 0.742, 19.712], [3.673, 7.173, 17.986], [5.338, 1.076, 18.15], [0.823, 8.049, 14.597]]}, "structure_after_r2SCAN": {"cell_angstrom": [10.5, 10.5, 31.0], "elements": "O O O Si O O Si O O Si Si Si O O Si Si O Si O Si O Si Si Si O O Si O Si O O O Si Si O O Si O O Si O O Si O O O O O O O O O O Si O Si Si O O Si O O O O O O O O Si O O O O Hf Hf O O O O O O O O Hf Hf O O Hf O O O Hf O O O O Hf Hf O O O O Hf O Hf O O O Hf O Hf Hf O O O O O Hf Hf Hf O O O Hf Hf O O Hf O Hf O O O Hf O Hf O O O O Hf O Hf O O O U O O O O O P O O O P O O O O U P U O O O U O O O P O O", "tags": "011011110011110001000010000011011101011110111101000011001110011110001010212112212221211212111111112222111222212212111221122122111222221121122211111111111111111111111111111111", "positions_angstrom": [[9.99, 1.163, 5.57], [6.448, 1.302, 10.929], [9.57, 5.378, 15.356], [6.334, 0.602, 7.36], [10.144, 8.412, 9.561], [7.595, 5.379, 12.482], [8.284, 4.036, 11.976], [10.33, 9.107, 12.173], [8.33, 4.993, 8.062], [7.31, 4.896, 9.326], [10.493, 1.74, 9.471], [4.233, 8.646, 9.952], [8.133, 9.688, 10.871], [0.601, 2.786, 10.533], [10.016, 8.405, 7.951], [2.273, 7.023, 7.18], [2.165, 5.665, 6.282], [7.296, 6.689, 11.605], [5.89, 4.426, 8.646], [10.462, 2.546, 6.359], [2.137, 4.033, 8.351], [7.879, 7.685, 6.137], [3.561, 4.657, 12.191], [8.198, 4.75, 6.446], [9.816, 9.944, 7.45], [5.176, 10.099, 6.808], [4.969, 8.501, 7.03], [7.59, 0.715, 6.341], [5.011, 0.616, 11.325], [6.885, 6.246, 10.1], [8.616, 7.689, 7.574], [3.684, 1.216, 10.559], [0.77, 4.009, 11.533], [9.398, 8.684, 10.983], [2.608, 6.528, 8.705], [8.001, 3.884, 10.396], [9.007, 10.452, 6.125], [2.202, 3.473, 20.086], [2.104, 3.97, 12.516], [7.634, 0.509, 10.122], [2.16, 10.18, 11.955], [3.49, 7.952, 6.585], [4.499, 7.443, 12.556], [8.74, 7.317, 11.498], [8.966, 1.403, 9.891], [4.797, 0.546, 12.922], [8.546, 9.016, 5.373], [9.856, 4.081, 12.353], [6.987, 0.029, 8.725], [0.841, 7.789, 7.229], [8.214, 6.169, 5.603], [1.482, 3.083, 5.998], [3.863, 7.533, 11.063], [4.147, 10.147, 14.134], [6.249, 7.796, 6.292], [5.566, 3.624, 7.247], [2.366, 5.155, 9.528], [6.112, 7.41, 12.394], [1.06, 0.556, 9.631], [2.477, 4.132, 6.766], [10.492, 2.224, 7.942], [7.318, 2.984, 12.841], [5.222, 9.607, 10.791], [2.912, 9.435, 9.506], [3.594, 4.781, 10.566], [5.664, 2.043, 7.56], [4.088, 3.887, 6.619], [4.992, 8.235, 8.619], [2.386, 0.156, 10.452], [6.736, 4.058, 6.199], [1.06, 5.266, 10.514], [9.41, 3.754, 6.016], [3.713, 0.25, 23.714], [7.111, 7.255, 21.479], [2.301, 5.507, 24.199], [1.174, 7.381, 20.819], [2.835, 9.148, 22.048], [8.922, 2.008, 25.678], [8.924, 9.004, 25.679], [0.713, 2.363, 15.431], [1.186, 0.257, 23.913], [6.437, 3.758, 23.914], [0.864, 9.008, 25.725], [8.645, 3.771, 21.409], [10.217, 0.256, 25.306], [5.221, 7.03, 21.419], [7.452, 8.89, 17.341], [2.302, 9.007, 24.199], [2.392, 1.785, 22.024], [8.922, 5.508, 25.681], [10.24, 7.603, 16.954], [6.176, 4.574, 18.651], [6.431, 3.244, 17.139], [7.628, 3.978, 19.793], [0.955, 1.866, 18.284], [10.237, 4.736, 20.764], [5.016, 1.752, 16.427], [1.515, 3.306, 16.922], [8.965, 7.251, 23.721], [3.672, 9.005, 25.672], [8.965, 0.252, 23.722], [0.863, 2.008, 25.726], [0.975, 9.899, 13.543], [7.687, 5.461, 22.083], [3.324, 7.31, 21.523], [6.438, 0.259, 23.913], [3.712, 3.754, 23.715], [1.184, 3.757, 23.911], [4.965, 7.257, 25.3], [2.611, 5.43, 21.916], [7.553, 9.008, 24.206], [2.3, 2.008, 24.198], [4.987, 2.062, 21.779], [6.111, 2.007, 25.727], [4.861, 4.308, 20.098], [8.796, 2.195, 14.991], [7.598, 9.082, 22.125], [4.965, 0.256, 25.299], [10.217, 3.756, 25.305], [8.66, 0.247, 21.542], [7.907, -0.046, 19.718], [1.187, 7.256, 23.912], [6.438, 7.258, 23.915], [1.358, 5.301, 19.944], [4.965, 3.757, 25.3], [6.112, 5.507, 25.728], [10.546, 1.349, 13.261], [8.537, 7.4, 17.966], [4.897, 5.971, 17.791], [7.552, 2.008, 24.205], [3.67, 2.005, 25.669], [3.672, 5.508, 25.67], [0.865, 5.506, 25.725], [10.217, 7.256, 25.304], [7.819, 1.983, 22.086], [3.744, 3.573, 21.491], [3.714, 7.253, 23.714], [10.062, 1.777, 20.831], [5.377, 9.723, 20.648], [8.962, 3.755, 23.722], [7.552, 5.508, 24.207], [6.112, 9.009, 25.726], [4.089, 0.367, 21.684], [1.119, 5.113, 17.956], [1.057, 9.527, 19.404], [2.632, 10.483, 14.521], [6.258, 9.623, 18.83], [9.627, 7.843, 19.64], [4.976, -0.006, 15.51], [9.526, 3.518, 17.242], [3.821, 6.022, 13.027], [4.926, 3.792, 12.686], [6.086, 3.479, 13.676], [5.622, 2.392, 14.6], [7.701, 5.655, 17.494], [3.149, 6.681, 19.446], [10.152, 1.47, 14.736], [2.835, 7.201, 17.003], [4.208, 8.569, 13.66], [10.214, 0.037, 15.244], [1.886, 4.885, 15.476], [8.255, 4.061, 16.018], [10.815, 8.567, 20.306], [1.007, 6.52, 15.899], [3.37, 2.683, 16.878], [4.547, 8.404, 18.323], [6.596, 4.604, 14.616], [1.356, 1.294, 20.098], [10.306, 9.462, 21.46], [7.098, 7.486, 19.509], [3.161, 0.72, 19.82], [3.865, 7.043, 18.096], [5.607, 0.864, 18.154], [1.088, 7.901, 14.543]]}, "run_times": ["melt and quench of 2 cells with the learned potential PET-MAD, 64 runs (174 atoms): 2,369 to 5,615 s each on 4 vCPUs (AMD EPYC, Intel Xeon).", "r²SCAN relaxation, 128 runs (174 atoms): 483 to 8,116 s each on 16 vCPUs (AMD EPYC, Intel Xeon).", "HSE06 single point, 4 runs (174 atoms): 619 to 844 s each on 16 vCPUs (AMD EPYC)."]}